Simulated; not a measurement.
{"formula": "Sc4Pd3Al", "space_group": "P4/mmm", "property": "Bader charges", "method": {"name": "r²SCAN, with Bader's analysis of the density", "program": "our DFT code", "known_error": "In our tests on over 100 crystals, our DFT code's and VASP's mean charges of an element differed by 0.01 e in the median, and by about 0.3 e at most, in perchlorates, where our DFT code's match a calculation with all the electrons."}, "notes": ["Sites are numbered by element in the order of the structure's list, and are given only where an element's atoms differ by 0.05 e or more.", "A Bader charge is not an oxidation state: in a salt it's usually smaller, and in an alloy it also counts how the atoms share the space.", "Our own script averages the atoms' charges, and gives any maximum of the density on a bond between two like atoms of a non-metal or metalloid to those atoms.", "Electrons between the atoms, as in an electride, count as an atom's unless the density has a maximum there."], "structure": {"cell": {"a": 3.316, "c": 13.31}, "sites": [["Sc", "2g", 0, 0, 0.1226], ["Sc", "2g", 0, 0, 0.3664], ["Pd", "1c", 0.5, 0.5, 0], ["Pd", "2h", 0.5, 0.5, 0.2496], ["Al", "1d", 0.5, 0.5, 0.5]], "relaxed_in": "r²SCAN", "starting_structure": "a calculated one from the Alexandria database"}, "values": {"mean_charges_e": {"Sc": 1.54, "Pd": -1.65, "Al": -1.21}, "charges_of_unlike_sites_e": {"Sc1": 1.6, "Sc2": 1.47}, "mean_basin_volumes_Å3": {"Sc": 11.3, "Pd": 25.3, "Al": 25.4}}, "ground_state": {"method": "r²SCAN", "program": "our DFT code", "energy_above_hull_meV_per_atom": 15, "magnetic_order": "none"}, "run_times": {"this_property": ["Our DFT code, r²SCAN single point with Bader charges (8 atoms, 676 k-points): 21 s on 4 vCPUs (AMD EPYC)."]}}